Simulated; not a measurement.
{"formula": "RbAg2SbS4", "space_group": "P3_221", "property": "an insulator's optical gap, which is its quasiparticle gap less the exciton's binding", "method": {"name": "G₀W₀ with the Wannier–Mott model, starting from the crystal as relaxed in r²SCAN+rVV10", "program": "dft", "as_run": ["Optical gap by G₀W₀, with the Wannier–Mott model in place of the Bethe–Salpeter equation, in the DFT code, from r²SCAN's states on its structure from r²SCAN+rVV10. Spin–orbit coupling, phonons and the ions' screening are left out."], "by_quantity": ["optical gap: G₀W₀ and the Wannier–Mott model, for the lowest exciton, which may be dark or indirect; estimated for the indirect exciton, with the direct one at 2.17 eV, and with the binding by the Wannier–Mott model"], "in_general": "The lowest singlet exciton's binding energy is taken off G₀W₀'s gap from r²SCAN. Spin–orbit coupling, phonons and the ions' screening are left out. The result missed 45 measured optical gaps above 3 eV by 0.4 eV on average, against HSE06's 0.8. It averaged 0.3 eV too low above 5 eV. Those tests extrapolated the basis, where this calculation takes the DFT code's correction for it, and their errors needn't hold where compact d or f levels form a band edge. The DFT code calculates the quasiparticle levels and solves the equation. Our own scripts extrapolate both in k-points, apply the DFT code's correction for the incomplete basis, subtract the binding from the gap, and use the Wannier–Mott formula for an exciton that is too wide.", "caveats": ["No parameter was fitted to measurement, but r²SCAN is G₀W₀'s usual start here because it came nearest to measured gaps in tests, which may have included this crystal."]}, "notes": ["Optical gap by G₀W₀, with the Wannier–Mott model in place of the Bethe–Salpeter equation, in the DFT code, from r²SCAN's states on its structure from r²SCAN+rVV10. Spin–orbit coupling, phonons and the ions' screening are left out."], "caution": "Some of these results are doubtful; see the notes after them.", "structure": {"cell": {"a": 6.617, "c": 16.616}, "sites": [["Rb", "3a", 0.4462, 0, "2/3"], ["Ag", "6c", 0.0952, 0.3912, 0.5719], ["Sb", "3b", 0.2795, 0, "1/6"], ["S", "6c", 0.0189, 0.4969, 0.948], ["S", "6c", 0.0948, 0.7605, 0.5071]], "relaxed_in": "r²SCAN+rVV10", "starting_structure": "a measured one from the Crystallography Open Database"}, "values": {"optical_gap_by_G₀W₀_and_the_Wannier–Mott_model_in_eV": "2.04 (estimated for the indirect exciton, with the direct one at 2.17 eV, and with the binding by the Wannier–Mott model)", "energy_of_the_lowest_direct_exciton_by_G₀W₀_and_the_Wannier–Mott_model_in_eV": 2.17, "excess_of_the_least_direct_gap_over_the_band_gap_by_G₀W₀_before_the_exciton_in_eV": 0.13, "binding_energy_of_the_exciton_that_the_optical_gap_counts_in_eV": "0.06 (by the Wannier–Mott model)", "band_gap_by_G₀W₀_before_the_exciton_in_eV": 2.1, "is_found_to_have_a_dark_or_weak_lowest_exciton_with_no_bright_line_within_0.4_eV_(counted_as_no_if_its_brightness_isn't_calculated)": false}, "notes_on_the_results": {"notes": ["Band gap by G₀W₀: 2.10 eV, indirect, from A to Γ. At their nearest, the two edges' k-points lie 0.19 Å⁻¹ apart. The least direct gap is 2.23 eV, at a point near k = (0, 0, 0.09). Here k is in the reciprocal axes of the conventional cell.", "The bands' curvature at r²SCAN's least direct gap suggests an exciton with a radius of 19 Å, too wide for the equation's k-meshes, so the equation wasn't tried. The Wannier–Mott model stands in, with r²SCAN's masses and an electronic permittivity of 5.90 by perturbation theory. It gives a binding energy of 0.06 eV. The exciton's brightness isn't calculated.", "Optical gap: 2.04 eV, with a numerical error of about 0.26 eV. That error's share from the basis isn't measured for this crystal, but is taken as 40% of G₀W₀'s correction for it, and at least 0.25 eV. The optical gap is an estimate of the indirect exciton's energy. Only the direct exciton is calculated, which lies at 2.17 eV, and the indirect one is taken to be bound as strongly. Light makes an indirect exciton only with a phonon, so absorption begins weakly.", "The compact d levels of Ag converge very slowly with the basis in GW, so where they form a band edge, the gap rests on the DFT code's correction for that basis, and may be off by a few tenths of an eV. Spin–orbit coupling changes r²SCAN's gap by under 0.02 eV, which isn't included."], "on_the_method": {"caveats": ["The bands' curvature at r²SCAN's least direct gap suggests an exciton with a radius of 19 Å, too wide for the equation's k-meshes, so the equation wasn't tried. The Wannier–Mott model stands in, with r²SCAN's masses and an electronic permittivity of 5.90 by perturbation theory. It gives a binding energy of 0.06 eV.", "The optical gap is an estimate of the indirect exciton's energy.", "The compact d levels of Ag converge very slowly with the basis in GW, so where they form a band edge, the gap rests on the DFT code's correction for that basis, and may be off by a few tenths of an eV."], "uncertainty_of_the_calculation": {"optical gap": "0.26 eV"}}}, "run_times": {"this_calculation": ["G₀W₀@r²SCAN quasiparticle energies with their ground state (24 atoms, 4 k-points, 1,560 bands, 100 eV screening cutoff): 67 s on 4 vCPUs (AMD EPYC).", "G₀W₀@r²SCAN quasiparticle energies with their ground state (24 atoms, 9 k-points, 1,560 bands, 100 eV screening cutoff): 74 s on 16 vCPUs (Intel Xeon).", "G₀W₀@r²SCAN quasiparticle energies without the basis correction, with their ground state (24 atoms, 9 k-points, 1,560 bands, 100 eV screening cutoff): 43 s on 16 vCPUs (Intel Xeon).", "G₀W₀@r²SCAN quasiparticle energies with the basis correction, with their ground state (24 atoms, 9 k-points, 885 bands, 101 eV screening cutoff): 53 s on 16 vCPUs (Intel Xeon).", "r²SCAN+rVV10 single point with band energies (24 atoms, 36 k-points, bands at 2 k-points): 33 s on 4 vCPUs (AMD EPYC).", "r²SCAN single point, 2 runs (24 atoms): 26 s (36 k-points) and 47 s (72 k-points) on 4 vCPUs (AMD EPYC).", "r²SCAN single point with band energies, 3 runs (24 atoms): from 20 s (36 k-points, bands at 18 k-points) to 63 s (72 k-points, bands at 53 k-points) on 16 vCPUs, summing to 2.3 min.", "r²SCAN single point with band energies, 3 runs (24 atoms, 36 k-points, bands at 6 k-points): 30 to 36 s each on 4 vCPUs (AMD EPYC), summing to 1.7 min.", "r²SCAN DFPT permittivity and Born charges with their ground state (24 atoms, 72 k-points, 400-point k-mesh for the field's response in a reduced basis): 13 min on 16 vCPUs (AMD EPYC).", "r²SCAN+SOC single point with band energies (24 atoms, 36 k-points, with a search for the band edges over many further k-points): 79 s on 16 vCPUs (Intel Xeon).", "Together these used 5.4 vCPU-hours."]}}